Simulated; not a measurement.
{"formula": "La2Zn7In", "space_group": "P-4m2", "property": "electric field gradients and quadrupole couplings", "method": {"name": "r²SCAN", "program": "dft", "known_error": "In our tests on 74 crystals, 83 quadrupole couplings of various elements lay typically 10% from the measured ones, and within 25% four times in five, though small ones can be far off."}, "notes": ["The gradients are for atoms at rest. Vzz is the tensor's principal value of largest size. A coupling is the size of eQVzz/h, for the isotope's tabulated quadrupole moment Q (Stone, IAEA, INDC(NDS)-0833, 2021). A site's number counts its element's sites in the structure's order.", "Spin–orbit coupling is left out, which can move the gradients at and beside In. In our tests it moved some heavy elements' by next to nothing, and Bi's in Bi₂Se₃ by over half."], "caution": "Some of these results are doubtful; see the notes after them.", "structure": {"cell": {"a": 4.361, "c": 10.607}, "sites": [["La", "2g", 0, 0.5, 0.2388], ["Zn", "1a", 0, 0, 0], ["Zn", "1b", 0.5, 0.5, 0], ["Zn", "1c", 0.5, 0.5, 0.5], ["Zn", "2g", 0, 0.5, 0.6457], ["Zn", "2g", 0, 0.5, 0.8773], ["In", "1d", 0, 0, 0.5]], "relaxed_in": "r²SCAN", "starting_structure": "a calculated one from the Alexandria database"}, "values": {"sites": {"La": {"Vzz_1e21_V_per_m2": 6.63, "asymmetry": 0.21, "isotope": "139La", "quadrupole_coupling_size_MHz": 33.0, "highest_NQR_line_MHz": 7.05}, "Zn1": {"Vzz_1e21_V_per_m2": -2.14, "asymmetry": 0.0, "isotope": "67Zn", "quadrupole_coupling_size_MHz": 6.31, "highest_NQR_line_MHz": 1.89}, "Zn2": {"Vzz_1e21_V_per_m2": -1.7, "asymmetry": 0.0, "isotope": "67Zn", "quadrupole_coupling_size_MHz": 5.01, "highest_NQR_line_MHz": 1.5}, "Zn3": {"Vzz_1e21_V_per_m2": -2.89, "asymmetry": 0.0, "isotope": "67Zn", "quadrupole_coupling_size_MHz": 8.52, "highest_NQR_line_MHz": 2.56}, "Zn4": {"Vzz_1e21_V_per_m2": -0.66, "asymmetry": 0.4, "isotope": "67Zn", "quadrupole_coupling_size_MHz": 1.95, "highest_NQR_line_MHz": 0.568}, "Zn5": {"Vzz_1e21_V_per_m2": 0.75, "asymmetry": 0.02, "isotope": "67Zn", "quadrupole_coupling_size_MHz": 2.2, "highest_NQR_line_MHz": 0.66}, "In": {"Vzz_1e21_V_per_m2": -9.17, "asymmetry": 0.0, "Vzz_axis": "along c", "isotope": "115In", "quadrupole_coupling_size_MHz": 171, "highest_NQR_line_MHz": 28.5}}}, "ground_state": {"method": "r²SCAN", "program": "dft", "energy_above_hull_meV_per_atom": 7, "magnetic_order": "none"}, "notes_on_the_results": {"notes": ["By Löwdin's projections, In's p orbital along the axis of Vzz holds 1.10 electrons, and the two across it 1.06 each on average. These counts move charge from anions to cations, so they compare only between sites with like neighbours, and to about 0.03 electron. In our tests an imbalance of under 0.2 electron followed the gradient poorly.", "At La, Zn1, Zn2, Zn3, Zn4 and Zn5, a coarser mesh of k-points may change the gradient by up to a quarter, or by 0.04 × 10²¹ V/m² where it is small."]}, "run_times": {"this_property": ["r²SCAN single point with electric field gradients, 2 runs (10 atoms): 20 s (968 k-points) and 34 s (1,960 k-points) on 16 vCPUs (AMD EPYC).", "r²SCAN single point (10 atoms, 432 k-points): 49 s on 4 vCPUs (AMD EPYC).", "Together these used 18 vCPU-minutes."]}}